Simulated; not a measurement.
{"formula": "C12H12CoN2O6V2", "space_group": "P-1", "property": "magnetic ordering temperature, exchange couplings and magnons", "method": {"name": "r²SCAN+rVV10 fit to collinear orders' energies, with a classical Monte Carlo", "program": "The DFT code and UppASD 6.0.2", "known_error": "On insulators in our tests, it came within a quarter of the measured ordering temperature for 8 of 17, and was mostly too high."}, "notes": ["The couplings are from the energies of collinear orders, with the relaxed crystal held. 18 runs were made, in cells of up to 140 atoms. The k-meshes have 8 to 18 points.", "The Curie–Weiss temperature is much rougher than an ordering temperature, and can have the wrong sign where couplings compete.", "A coupling's neighbours are the number of such pairs that an atom of its first site has, on average.", "With the same couplings, quantum spins S would have mean-field and Curie–Weiss temperatures (S + 1)/S times as large as these classical ones.", "The remaining notes are on the crystal's structure and ground state.", "Without a U, the gap in r²SCAN+rVV10 of a compound with moments on an open d shell can be several times too narrow.", "r²SCAN+rVV10 can choose the wrong magnetic order, or give one to a crystal that really has none."], "caution": "Some of these results are doubtful; see the notes after them.", "values": {"neel_temperature_K": 1.0, "mean_field_temperature_K": 31, "curie_weiss_temperature_K": -30, "model_keeps_the_order": true, "magnon_bandwidth_meV": 2.5, "fastest_magnon_speed_km_per_s": 1.5, "mean_spins_with_what_they_induce_μB": {"Co": 3.0}, "chief_couplings": [{"pair": "Co–Co", "distance_Å": 4.74, "neighbours": 1, "spins": "opposed", "J_meV": -7.51}, {"pair": "Co–Co", "distance_Å": 5.36, "neighbours": 1, "spins": "opposed", "J_meV": -0.33}, {"pair": "Co–Co", "distance_Å": 5.79, "neighbours": 1, "spins": "opposed", "J_meV": -0.04}, {"pair": "Co–Co", "distance_Å": 8.23, "neighbours": 2, "spins": "parallel", "J_meV": 0.04}, {"pair": "Co–Co", "distance_Å": 8.36, "neighbours": 2, "spins": "parallel", "J_meV": 0.0}]}, "structure": {"cell": {"a": 8.235, "b": 8.358, "c": 10.983, "alpha": 93.42, "beta": 93.44, "gamma": 106}, "sites": [["N", "2i", 0.183, 0.4611, 0.2335], ["N", "2i", 0.1901, 0.2251, 0.8839], ["H", "2i", 0.0221, 0.2782, 0.6478], ["H", "2i", -0.004, 0.5584, 0.1618], ["H", "2i", 0.0383, 0.1194, 0.2848], ["H", "2i", 0.0377, 0.9476, 0.0961], ["H", "2i", 0.0384, 0.7055, 0.5981], ["H", "2i", 0.129, 0.9573, 0.4788], ["H", "2i", 0.2524, 0.7229, 0.6418], ["H", "2i", 0.3413, 0.9749, 0.5213], ["H", "2i", 0.3636, 0.3717, 0.323], ["H", "2i", 0.3657, 0.5356, 0.521], ["H", "2i", 0.4195, 0.3831, 0.8481], ["H", "2i", 0.4422, 0.2209, 0.655], ["Co", "2i", 0.1884, 0.3455, 0.0611], ["V", "2i", 0.2629, 0.7423, 0.9865], ["V", "2i", 0.4237, 0.0792, 0.1818], ["C", "2i", 0.0661, 0.0867, 0.8459], ["C", "2i", 0.0672, 0.9908, 0.7392], ["C", "2i", 0.0677, 0.6485, 0.35], ["C", "2i", 0.0766, 0.5567, 0.2432], ["C", "2i", 0.1673, 0.7461, 0.5693], ["C", "2i", 0.1736, 0.6456, 0.4533], ["C", "2i", 0.2035, 0.0361, 0.6668], ["C", "2i", 0.2141, 0.9339, 0.5522], ["C", "2i", 0.2832, 0.4543, 0.3329], ["C", "2i", 0.2823, 0.5445, 0.443], ["C", "2i", 0.3205, 0.2714, 0.8141], ["C", "2i", 0.3316, 0.181, 0.7063], ["O", "2i", 0.0563, 0.72, 0.9645], ["O", "2i", 0.2962, 0.5552, -0.0054], ["O", "2i", 0.3031, 0.1898, 0.1204], ["O", "2i", 0.3415, 0.8629, 0.1263], ["O", "2i", 0.3648, 0.8436, 0.8638], ["O", "2i", 0.4281, 0.1022, 0.3288]], "relaxed_in": "r²SCAN+rVV10", "starting_structure": "a measured one from the Crystallography Open Database"}, "ground_state": {"method": "r²SCAN+rVV10", "program": "dft", "energy_above_hull_meV_per_atom": 154, "magnetic_order": "antiferromagnetic"}, "notes_on_the_results": {"notes": ["They are fitted to E = −Σ J e·e over pairs of unit vectors, so a positive J favours parallel spins. There are 7 couplings, out to 10.5 Å, which take in those of longer bonds. Of the couplings, 2 are too small to tell from none, and taken as none. The fit misses the energies by 0.00 meV per spin, where those energies span 7.9 meV per spin.", "All of one atom's couplings add up to: Co +7.97 meV. In such a sum each counts as positive where it favours this order. In the model, parallel spins lie 7.9 meV per spin above this order, with the structure held.", "In the model this order is stable against every small turn, so no spiral, canting or other order lies lower.", "In one direction its order has next to no stiffness, since its layers or chains are hardly coupled or since couplings cancel, and a lone layer or chain of such spins never quite orders. So the Monte Carlo's figure is only an estimate: the temperature at which the order spreads across the finite sample that was simulated, or across one of its layers. Whether and where the real crystal orders would depend on its anisotropy and on quantum fluctuations, which are left out.", "The magnons are from linear spin-wave theory without anisotropy. The long waves' speed in the slowest direction couldn't be settled.", "The remaining notes are on the crystal's structure and ground state.", "Its volume ends 5% smaller than in the measured structure from which it began."]}, "run_times": {"this_property": ["r²SCAN+rVV10 single point, 18 runs (spin-polarised): from 24 s (70 atoms, 18 k-points) to 76 s (140 atoms, 12 k-points) on 16 vCPUs (AMD EPYC), summing to 16 min.", "UppASD, classical Heisenberg Monte Carlo temperature scan with the model's ground state and spin waves, 2 runs (2 spins and 7 couplings per cell, supercells of some thousands of spins): 47 s to 2.6 min each on 16 vCPUs (AMD EPYC).", "Together these used 5.1 vCPU-hours."]}}